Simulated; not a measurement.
{"formula": "BaCu2GeSeS3", "space_group": "P1", "property": "Seebeck coefficient against doping and temperature", "of": {"carriers": "electrons"}, "method": {"name": "Boltzmann equation at a constant relaxation time, on HSE06's bands with spin–orbit coupling, as our own script fitted them to its levels and r²SCAN's", "program": "The DFT code and BoltzTraP2 26.3.1", "known_error": "In our tests on 16 doped crystals with gaps under 1 eV in r²SCAN, it missed 66 measured coefficients by 20 μV/K in the median, and nine in ten by under 70."}, "notes": ["BoltzTraP2 interpolated the bands from 264 k-points that symmetry leaves distinct, and misses further points near the edges by about 1 meV.", "Each mass is that of one parabolic band with as many electrons and the same conductivity or Seebeck coefficient.", "The values without an axis are for grains of all orientations side by side. In so low a symmetry the axes are the conductivity's principal ones, which are found anew at each doping and temperature.", "While one sign of carrier conducts, the coefficient depends on how the relaxation time changes with energy, and not on its length. The second set of values has scattering in proportion to the density of states, which in doped crystals missed measurements by more, nearly always falling short, and sometimes had the wrong sign.", "The highest power factor is sought among the dopings of 10¹⁷ to 10²¹ per cm³ that give the coefficient the carriers' own sign, and leave the Fermi level within 0.5 eV of the gap.", "Doping only moves the Fermi level in the static crystal's bands, which is crude at 10²¹ per cm³. Phonon drag and polarons are left out, and whether the crystal can be so doped or so heated isn't calculated.", "The remaining notes are on the crystal's structure and ground state.", "r²SCAN puts Cu's and Ag's filled d levels too high, so such a compound's gap is typically 0.6 to 1.1 eV too narrow, and can close."], "caution": "Some of these results are doubtful; see the notes after them.", "structure": {"cell": {"a": 6.283, "b": 6.287, "c": 6.332, "alpha": 60.86, "beta": 80.69, "gamma": 61.14}, "sites": [["Ba", "1a", 0, 0, 0], ["Cu", "1a", 0.3333, 0.4901, 0.6599], ["Cu", "1a", 0.6691, 0.4962, 0.3522], ["Ge", "1a", 0.5043, 0.9819, 0.513], ["Se", "1a", 0.4884, 0.3818, 0.1643], ["S", "1a", 0.1747, 0.9377, 0.5024], ["S", "1a", 0.5076, 0.0394, 0.8345], ["S", "1a", 0.8398, 0.6135, 0.5195]], "relaxed_in": "r²SCAN", "starting_structure": "a calculated one from the Open Quantum Materials Database"}, "values": {"net_doping_per_cm3": [1e+18, 1e+19, 1e+20, 1e+21], "seebeck_coefficient_microvolt_per_K": {"300 K": [-385, -196, -60, null], "600 K": [-476, -281, -112, null], "900 K": [-531, -334, -155, null]}, "seebeck_coefficient_with_scattering_by_density_of_states_microvolt_per_K": {"300 K": [-335, -153, -34, null], "600 K": [-424, -230, -70, null], "900 K": [-474, -278, -100, null]}, "seebeck_coefficient_by_axis_microvolt_per_K": {"best conducting": {"300 K": [-384, -196, -60, null], "600 K": [-475, -280, -111, null], "900 K": [-529, -333, -153, null]}, "second": {"300 K": [-385, -196, -60, null], "600 K": [-476, -281, -112, null], "900 K": [-532, -335, -156, null]}, "third": {"300 K": [-387, -198, -61, null], "600 K": [-477, -282, -112, null], "900 K": [-532, -335, -155, null]}}, "conductivity_over_relaxation_time_1e18_per_ohm_m_s": {"300 K": [0.065, 0.64, 5.9, null], "600 K": [0.062, 0.61, 5.7, null], "900 K": [0.057, 0.57, 5.3, null]}, "conductivity_over_relaxation_time_by_axis_1e18_per_ohm_m_s": {"best conducting": {"300 K": [0.08, 0.79, 7.1, null], "600 K": [0.075, 0.74, 6.9, null], "900 K": [0.07, 0.69, 6.4, null]}, "second": {"300 K": [0.069, 0.68, 6.2, null], "600 K": [0.065, 0.65, 6.0, null], "900 K": [0.061, 0.6, 5.6, null]}, "third": {"300 K": [0.047, 0.46, 4.3, null], "600 K": [0.045, 0.44, 4.2, null], "900 K": [0.042, 0.42, 3.9, null]}}, "undoped_seebeck_coefficient_microvolt_per_K": {"900 K": -187}, "undoped_seebeck_coefficient_with_scattering_by_density_of_states_microvolt_per_K": {"900 K": -454}, "undoped_seebeck_coefficient_by_axis_microvolt_per_K": {"best conducting": {"900 K": -195}, "second": {"900 K": -46}, "third": {"900 K": -335}}, "undoped_conductivity_over_relaxation_time_1e18_per_ohm_m_s": {"900 K": 0.00018}, "undoped_conductivity_over_relaxation_time_by_axis_1e18_per_ohm_m_s": {"best conducting": {"900 K": 0.00021}, "second": {"900 K": 0.00018}, "third": {"900 K": 0.00016}}, "undoped_carriers_of_each_sign_per_cm3": {"900 K": 1900000000000000.0}, "fermi_level_above_the_conduction_band_bottom_eV": {"300 K": [-0.05, 0.02, 0.17, null], "600 K": [-0.16, -0.03, 0.16, null], "900 K": [-0.29, -0.1, 0.13, null]}, "conductivity_mass_in_electron_masses": {"300 K": [0.43, 0.44, 0.48, null], "600 K": [0.46, 0.46, 0.5, null], "900 K": [0.49, 0.49, 0.53, null]}, "seebeck_mass_in_electron_masses": {"300 K": [0.43, 0.43, 0.44, null], "600 K": [0.44, 0.44, 0.44, null], "900 K": [0.45, 0.45, 0.46, null]}, "highest_power_factor_over_relaxation_time_1e10_W_per_m_K2_s": {"300 K": 2.7, "600 K": 7.3, "900 K": 13}, "doping_at_that_power_factor_per_cm3": {"300 K": 2e+19, "600 K": 7e+19, "900 K": 1e+20}, "seebeck_coefficient_at_that_power_factor_microvolt_per_K": {"300 K": -133, "600 K": -138, "900 K": -142}, "gap_of_these_bands_eV": 1.6}, "ground_state": {"method": "r²SCAN", "program": "dft", "energy_above_hull_meV_per_atom": 49, "magnetic_order": "none"}, "notes_on_the_results": {"notes": ["The bands are r²SCAN's, corrected by a fit to HSE06's own levels at 45 k-points. Near the edges the fit misses a point that is left out of it by about 1 meV, on average.", "The bands have a gap of 1.60 eV, against a gap of 0.80 eV in r²SCAN with spin–orbit coupling.", "Within 0.3 eV of their bottom, the conduction bands have minima at the zone-boundary point k = (0.5, 0, −0.5) (one valley). Here k is in the reciprocal axes of the conventional cell. Valleys with a barrier of under 15 meV between them count as one.", "The undoped values hang on the gap, and the coefficient above all on the assumption that electrons and holes have the same relaxation time. At 900 K they hold only for a perfect crystal, since a real one's defects can outnumber so few carriers. At 900 K the coefficient can be tens of μV/K off, since the sums count no state over 18 kT from the Fermi level. At 300 and 600 K the gap is too wide for the sums to give them.", "A null Seebeck coefficient at one doping is where the Fermi level would lie over 0.5 eV beyond the gap, which wasn't calculated."]}, "run_times": {"this_property": ["r²SCAN+SOC single point with band energies, 4 runs (8 atoms, 120 k-points): from 18 s (bands at 14 k-points) to 49 s (bands at 112 k-points) on 16 vCPUs (AMD EPYC), summing to 2.2 min.", "Gaussian-process model of a hybrid's correction to the bands, 3 runs: 1 to 2 s each on 4 vCPUs (AMD EPYC), summing to 5 s.", "HSE06+SOC single point with band energies, 2 runs (8 atoms, 3×3×3 k-mesh, light settings): 84 s (bands at 13 k-points) and 1.9 min (bands at 18 k-points) on 16 vCPUs (AMD EPYC).", "BoltzTraP2, band interpolation and Boltzmann transport (8 atoms, 4 bands, 264 irreducible k-points): 6 s on 4 vCPUs (AMD EPYC).", "BoltzTraP2, band interpolation and search for valleys (8 atoms, 4 bands, 264 irreducible k-points): 5 s on 4 vCPUs (AMD EPYC).", "Together these used 89 vCPU-minutes."]}}